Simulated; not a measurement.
{"formula": "BiNiPoO6", "space_group": "P-31c", "property": "band gap", "method": {"name": "HSE06, without phonons or spin–orbit coupling", "program": "dft", "known_error": "In our tests on 44 magnetic insulators of 3d metals, HSE06 missed the measured gap, mostly an edge of absorption, by 0.7 eV on average, and was usually too wide."}, "notes": ["Spin–orbit coupling, which is left out, may narrow or close this gap.", "In our tests on 27 insulators with polonium, it took 0.7 eV off the gap in the median, and up to 1.5.", "HSE06's band edges were sought on its k-mesh, at points where the ground state's bands lie at or near their edges, and where its own levels pointed to a narrower gap. So a place that symmetry doesn't fix is usually taken from those bands, and is only rough.", "HSE06 can hold up moments and open a false gap in a compound that is really a metal, as many with one d electron or a mixed valence are.", "HSE06 with spin–orbit coupling isn't set up here for magnets.", "Coordinates of k are in the reciprocal axes of the conventional cell.", "The remaining notes are on the crystal's structure and ground state.", "Nearly all the compounds of Po from which the hull is built are copies of like elements' compounds, so a missing competing phase is likelier than usual.", "r²SCAN+U can choose the wrong magnetic order, or give one to a crystal that really has none."], "caution": "The crystal's structure or ground state is in some doubt; see the notes after the results.", "values": {"band_gap_eV": 0.22, "gap_type": "indirect", "valence_top_at": "near k = (0.48, −0.1, 0.14)", "conduction_bottom_at": "A", "least_direct_gap_eV": 0.79, "least_direct_gap_at": "A", "band_gap_with_spin_orbit_eV": null, "sizes_of_the_largest_moments_within_atomic_spheres_μB": {"Ni": 1.67}}, "structure": {"cell": {"a": 5.3, "c": 9.565}, "sites": [["Bi", "2b", 0, 0, 0], ["Ni", "2c", "1/3", "2/3", 0.25], ["Po", "2d", "2/3", "1/3", 0.25], ["O", "12i", -0.0038, 0.3496, 0.6337]], "relaxed_in": "r²SCAN+U (U = 2.4 eV on Ni)", "starting_structure": "a guess, made by putting other elements into another crystal's structure, with its cell estimated from like compounds, by learned potentials and a fit to DFT's volumes"}, "ground_state": {"method": "r²SCAN+U", "program": "dft", "energy_above_hull_meV_per_atom": 74, "band_gap_eV": 0.0, "band_gap_with_spin_orbit_eV": 0.0, "magnetic_order": "antiferromagnetic"}, "notes_on_the_results": {"notes": ["The remaining notes are on the crystal's structure and ground state.", "A distortion to a lower symmetry shifts atoms by up to 0.10 Å, which is averaged out in the structure that is given.", "The crystal comes out as a metal with its U, which suits insulators: a U favours moments, and an order of charges or orbitals that would open a gap can be missed."]}, "run_times": {"this_property": ["HSE06 single point with band energies, 2 runs (18 atoms, 75 k-points, bands at 4 k-points, spin-polarised): 5.1 to 5.3 min each on 16 vCPUs (Intel Xeon).", "PBEsol+U single point (18 atoms, 12 k-points, spin-polarised): 32 s on 4 vCPUs (Intel Xeon).", "HSE06 single point (18 atoms, 75 k-points, spin-polarised): 3.0 min on 16 vCPUs (Intel Xeon).", "Together these used 3.6 vCPU-hours."]}}